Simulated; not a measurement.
{"formula": "Mo3Co3N", "space_group": "Fd-3m", "property": "orbital make-up of the electronic states", "method": {"name": "r²SCAN, with Löwdin's projections of the states", "program": "our DFT code", "known_error": "In our tests on 61 crystals, our DFT code and VASP agreed within 0.05 eV on a centre and 1 point on a share nine times in ten, but another choice of orbitals often changes a share by 10 to 60% of itself, and typically moves a centre by 0.1 eV, or by 0.3 for an early metal's d and 0.7 for a metal's p."}, "notes": ["Our DFT code projects the states on free atoms' orbitals, made orthogonal by Löwdin's method, and our own script averages over energy, so counts and shares are approximate.", "A shell's centre is the mean energy of the middle 80% of its filled states, over all its element's atoms, and its marks are the means around their 10% and 90% points. Its count includes its share of the bonds, so a formally empty shell has one too.", "What a shell has below the lowest energy that is counted, as in the 2s bands of N, O and F, is left out, so its count can be short.", "Energies are from the Fermi level, and states are counted down to −12 eV. A shell may have gaps between its marks, so its centre is a mean and needn't be a level. Weight in a distant band can pull a mark far out, and the centre too.", "Densities of states are of both spins, and are converged to about 5%, except beside narrow peaks and in dips. Those at the Fermi level are averaged over about 0.1 eV, so beside a steep edge they take in its tail.", "The rest of the states lies in shells that aren't named, such as most elements' outer s, or in no orbital, as between the atoms. Most metals' empty p shells aren't projected on, so their neighbours' counts and shares take in part of that weight.", "The remaining notes are on the crystal's structure and ground state.", "r²SCAN can give a metal moments that are too large, or that the real one lacks, and can choose the wrong order.", "r²SCAN puts the magnetic metals Cr, Fe and Co too low in energy beside many of their compounds, so this crystal's energy above the hull may be too high."], "values": {"filled_shells": {"Mo 4d": {"electrons_per_atom": 5.1, "centre_eV": -2.89, "lower_mark_eV": -6.5, "upper_mark_eV": -0.5}, "Co 3d": {"electrons_per_atom": 7.7, "centre_eV": -2.88, "lower_mark_eV": -4.9, "upper_mark_eV": -0.7}, "N 2p": {"electrons_per_atom": 4.0, "centre_eV": -6.6, "lower_mark_eV": -7.9, "upper_mark_eV": -3.4}}, "states_at_the_fermi_level_per_eV_per_atom": 0.64, "mean_states_per_eV_per_atom_in_ranges_from_the_fermi_level": {"−1.5 to 0 eV": 0.91, "−0.3 to 0 eV": 0.99, "0 to 0.3 eV": 0.5, "0 to 1.5 eV": 0.9}, "shares_at_the_fermi_level_percent": {"Co 3d": 56, "Mo 4d": 38, "N 2p": 2, "the rest": 4}, "states_at_the_fermi_level_per_eV_per_atom_of_its_element": {"Mo 4d": 0.56, "Co 3d": 0.84, "N 2p": 0.085}}, "structure": {"origin_choice": 2, "cell": {"a": 11.014}, "sites": [["Mo", "48f", 0.429, 0.125, 0.125], ["Co", "16c", 0, 0, 0], ["Co", "32e", 0.2051, 0.2051, 0.2051], ["N", "16d", 0.5, 0.5, 0.5]], "relaxed_in": "r²SCAN", "starting_structure": "a calculated one from the Materials Project"}, "ground_state": {"method": "r²SCAN", "program": "our DFT code", "energy_above_hull_meV_per_atom": 12, "magnetic_order": "ferromagnetic"}, "notes_on_the_results": {"notes": ["Within 1.5 eV of the Fermi level the density of states, per eV and atom and averaged over about 0.1 eV, is highest (1.17) at +0.65 eV. Within 1.5 eV of the Fermi level it is lowest (0.48) at +0.10 eV."]}, "run_times": {"this_property": ["Our DFT code, r²SCAN single point with density of states (28 atoms, 6×6×6 k-mesh, 11×11×11 k-mesh for the density of states, spin-polarised): 95 s on 16 vCPUs (AMD EPYC)."]}}